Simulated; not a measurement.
{"reaction": "[Fe(H₂O)₆]³⁺ + HS⁻ ⇌ [Fe(HS)(H₂O)₅]²⁺ + H₂O", "what": "Binding of HS⁻, to give Fe(III) with 1 × sulfide, at a net charge of +2", "ligand": {"name": "sulfide", "as_a_neutral_molecule": "H₂S", "SMILES_without_its_movable_protons,_and_with_its_donors_numbered": "[S-2:1]"}, "about": "An equilibrium in water at 25 °C and infinite dilution, of the sort that decides what wet etches, cleans and polishes dissolve and keep in solution. A complex here has one central atom, and is given in its lowest form found, with whatever number of bound waters that has. Ions and ligands are crossed to fill series, so many of these species would really precipitate, polymerise or react further, or form too slowly to be seen, and none of that is considered.", "series": ["Binding of HS⁻, to give M(III) with 1 × sulfide, at a net charge of +2", "Binding of L, with a charge of −1, to give Fe(III) with 1 × L, at a net charge of +2", "Binding of HS⁻, to give Fe(III) with n × sulfide, at a net charge of +3 − n"], "method": {"solvent": "There are two models of the water, both inside a continuum. The fuller one gives each solute 12 explicit outer waters, beyond any that are bound to its centre. The other has no outer waters. The continuum has no hydrogen bonds, and hydrates small or highly charged ions too weakly, so without outer waters a reaction that neutralises charge is often too favourable by many powers of ten.", "structures": "The learned potential OrbMol-v2, with a cheap continuum and corrections from DFT, searched the number of bound waters, the donors, the protons' places, the shape and the conformation. The lowest forms were then relaxed in B3LYP-D4 by PySCF, in C-PCM water with SMD's radii, with def2-SVP on H to F, def2-TZVP on heavier atoms (less the main groups' f functions), and diffuse functions on N, chalcogens and halogens. They were ranked by their free energy in ωB97M-V, the main method, less 8 kJ/mol for each bound water, which is our estimate of its gain from outer waters. The lowest was given outer waters, as were any close second and any likely form with one or two more bound waters, which may last only among outer ones. The lowest of those was then taken, by that method and the potential's vibrations, or by DFT's own where those were in doubt. It's used in every method. The model with no outer waters uses the form from which that cluster was begun, which needn't be its own lowest. Except under its clusters, a species is described below as it is with no outer waters.", "outer_waters": "The learned potential searched about 250 arrangements of the outer waters on that form, and B3LYP-D4 relaxed the whole of the likeliest cluster in which the solute keeps its protons and ligands. Its vibrations are from one-sided differences of DFT's forces, less the potential's estimate of their anharmonic error. A solute X has the chemical potential of X(H₂O)₁₂, less that of (H₂O)₁₂ at a twelfth of the liquid's concentration. One minimum so stands for the liquid's many arrangements. Bound waters may come off as it relaxes, which leaves more than 12 outer ones, and those further ones are subtracted at water's own chemical potential. The solute's conformation isn't searched again among the waters, so it may keep an inner hydrogen bond that they would really open. A free ligand, or an ion with only water's ligands, usually has the mean of two or three independent searches. Any CCSD(T) value with outer waters is ωB97M-V's, plus what CCSD(T) changes in the reaction without them, in which each proton is for this counted as H₃O⁺ less H₂O. There is none if a species has another form among the waters.", "free_energies": "All methods share the terms for nuclear motion: a rigid rotor with B3LYP-D4's unscaled harmonic vibrations, from differences of its forces, with Grimme's free-rotor entropy for modes under about 100 cm⁻¹. Small imaginary wavenumbers, which waters' nearly free turns often give, count as real. The terms include the spin's multiplicity and the symmetry number, which for a complex and its clusters is that of its donors on the nearest ideal polyhedron, halved if it's chiral and its ligand isn't. A linear complex has the whole molecule's, if that is larger. Other forms, conformers and orbital degeneracy aren't counted. Solutes are at 1 mol/L, and water is the pure liquid.", "stand_ins": "So it searched again, with a closed-shell element standing in for the centre, for the forms of [Fe(HS)(H₂O)₅]²⁺. DFT relaxed both results with the real element, and the second was taken if it was clearly lower or a new form.", "energies": "Final energies are single points by PySCF, in the def2-TZVPD basis with density fitting, in SMD's continuum of water at 25 °C, with SMD18's radii for Br and I and at least 2 Å for each metal. Elements past Kr have def2's scalar-relativistic core potentials, and there is no other relativity, no spin–orbit coupling and no counterpoise correction. The second continuum is C-PCM, with 1.2 times the van der Waals radii (1.32 Å for H, and at least 2.4 Å for metals) and no surface tensions. The values in a vacuum are on the same structures. There most ions with two or more negative charges don't bind their last electrons, which only the basis holds in. Open shells are unrestricted. Several fillings of the centre's open shell were tried where its levels lie close.", "water": "With outer waters, a water molecule's chemical potential is the step from (H₂O)₁₂ to (H₂O)₁₃, by the means of about 16 searches of each. Without them, it's that of one molecule in the continuum, at 55.34 mol/L.", "properties": "Charges, spins and Wiberg's bond orders are of ωB97M-V's orbitals in SMD, in intrinsic atomic orbitals that are built on the free atoms' Hartree–Fock orbitals. The frontier levels are that calculation's too, where the lowest empty one is often a diffuse state, and the dipole is about the centre of mass.", "tests": "Of 464 species that were searched again with twice the starts, 13 came out over 14 kJ/mol lower with outer waters, which is 2.5 powers of ten in a constant, and 13 as much higher. The largest fall was 25 kJ/mol. Of 925 searches of outer waters on ions that had several, 1 ended over 25 kJ/mol above their middle one, or the lower of two. Such a stray is left out, but wouldn't be noticed in a complex with a ligand, which nearly always has only one. In 189 reactions with no outer waters, ωB97M-V/def2-QZVPPD was 2.9 kJ/mol from the main method on average (4.2% of their free energies' mean size). In 189 reactions with no outer waters, ωB97M-V by Psi4 was 0.9 kJ/mol from the main method on average (1.3% of their free energies' mean size).", "runs": "The runs below include those on rival forms, whose warnings needn't apply to the forms that are used."}, "results": [{"model": "with 12 outer waters", "equation": "[Fe(H₂O)₆]³⁺ + HS⁻ ⇌ [Fe(HS)(H₂O)₅]²⁺ + H₂O", "known_error": "Against 553 binding constants that were measured, or follow from measured constants, ωB97M-V's values with 12 outer waters were 2.5 powers of ten off on average (50% of their mean size), with a mean error of +1.8. The other methods' average misses were: PBE0-D3(BJ) 3.3, r²SCAN-D4 2.9, CCSD(T) 2.5 (on 131). Between like-charged cases that differ only in the ion or the ligand, the 2741 changes were off by 67% of their measured mean size, and 92% of the 1754 of a power of ten or more had the right sign. Within one oxidation state, the 2708 changes were off by 67% of their measured mean size, and 92% of the 1736 of a power of ten or more had the right sign. The check of ωB97M-V, whose marks were 2 powers of ten, 50% and 85%, was missed. For the 270 with a ligand that we class, like this one, as binding by one donor, the mean error was +0.3, with a standard deviation of 1.9. For the 51 with this case's charges, the mean error was +0.3, with a standard deviation of 2.1. For the 19 with this ion, the mean error was +2.4, with a standard deviation of 4.2. For the 2 with this ligand, the mean error was −2.1.", "scatter": "Independent searches of one solute's outer waters scatter by about 6 kJ/mol, which here is a standard deviation of about 1.3 in the value.", "log₁₀ K of binding": {"ωB97M-V": 6.3, "PBE0-D3(BJ)": 6.5, "r²SCAN-D4": 7.2}, "agreement": "The 3 methods agree in sign, and span 0.9, or 14% of ωB97M-V's value. They share the structures and the model of the water, whose errors aren't in that spread."}, {"model": "with no outer waters", "equation": "[Fe(H₂O)₆]³⁺ + HS⁻ ⇌ [Fe(HS)(H₂O)₅]²⁺ + H₂O", "known_error": "Against 553 binding constants that were measured, or follow from measured constants, ωB97M-V's values with no outer waters were 9.3 powers of ten off on average (185% of their mean size), with a mean error of +9.3. The other methods' average misses were: PBE0-D3(BJ) 10.0, r²SCAN-D4 10.1, LC-ωPBE-D3(BJ) 10.4, CCSD(T) 9.1 (on 188). Between like-charged cases that differ only in the ion or the ligand, the 2741 changes were off by 121% of their measured mean size, and 93% of the 1754 of a power of ten or more had the right sign. Within one oxidation state, the 2708 changes were off by 120% of their measured mean size, and 93% of the 1736 of a power of ten or more had the right sign. The check of ωB97M-V, whose marks were 2 powers of ten, 50% and 85%, was missed. For the 270 with a ligand that we class, like this one, as binding by one donor, the mean error was +6.9, with a standard deviation of 5.1. For the 51 with this case's charges, the mean error was +10.5, with a standard deviation of 5.4. For the 19 with this ion, the mean error was +18.2, with a standard deviation of 9.7. For the 2 with this ligand, the mean error was +5.8.", "log₁₀ K of binding": {"ωB97M-V": 21.1, "PBE0-D3(BJ)": 23.6, "r²SCAN-D4": 24.5, "LC-ωPBE-D3(BJ)": 23.8}, "agreement": "The 4 methods agree in sign, and span 3.4, or 16% of ωB97M-V's value. They share the structures and the model of the water, whose errors aren't in that spread.", "in_another_continuum": {"ωB97M-V in C-PCM": 25.0}}], "free_energy's_parts_kJ_per_mol": {"ωB97M-V energy in a vacuum": -1378.7, "ωB97M-V SMD solvation": 1258.9, "B3LYP-D4 nuclear motion, with spin and symmetry": -0.7, "total with no outer waters": -120.5, "ωB97M-V change to the model with outer waters": 84.4, "total with 12 outer waters": -36.0}, "species": [{"species": "[Fe(H₂O)₆]³⁺", "spin": "sextet", "spins_tried": ["sextet"], "ωB97M-V_⟨S²⟩": 8.754, "coordination_number": 6, "shape": "octahedral", "bonds_to_the_centre": [{"donor": "H₂O", "B3LYP-D4_lengths_Å": [2.031, 2.032, 2.033, 2.034, 2.035, 2.036], "ωB97M-V_bond_orders": [0.27, 0.26, 0.27, 0.27, 0.27, 0.27]}], "ωB97M-V_charges_e": {"Fe": 2.03, "H₂O, on average": 0.16}, "ωB97M-V_spin_on_the_centre": 4.42, "most_positive_proton": {"on": "O", "ωB97M-V_charge_e": 0.46, "B3LYP-D4_bond_length_Å": 0.974}, "ωB97M-V_levels_eV": {"highest filled": -12.939, "lowest empty": -2.692}, "ωB97M-V_dipole_D": 3.85, "ωB97M-V_SMD_solvation_energy_kJ_per_mol": -1959.8, "B3LYP-D4_zero_point_energy_kJ_per_mol": 389.2, "symmetry_number": 24, "searched": {"relaxations by the learned potential": 264, "constitutions ranked by DFT": 7, "forms that DFT began to relax": 4}, "its_clusters_with_outer_waters": [{"hydrogen_bonds_given_to_the_outer_waters": 12, "hydrogen_bonds_taken_from_them": 2, "ωB97M-V_charge_on_them_e": 1.03, "B3LYP-D4_bonds_to_the_centre_Å": {"H₂O": [2.023, 2.024, 2.038, 2.044, 2.055, 2.057]}, "ωB97M-V_chemical_potential_less_that_with_no_outer_waters_kJ_per_mol": -102.1}, {"hydrogen_bonds_given_to_the_outer_waters": 12, "hydrogen_bonds_taken_from_them": 1, "ωB97M-V_charge_on_them_e": 1.04, "B3LYP-D4_bonds_to_the_centre_Å": {"H₂O": [2.01, 2.022, 2.025, 2.03, 2.066, 2.083]}, "ωB97M-V_chemical_potential_less_that_with_no_outer_waters_kJ_per_mol": -101.3}, {"hydrogen_bonds_given_to_the_outer_waters": 12, "hydrogen_bonds_taken_from_them": 1, "ωB97M-V_charge_on_them_e": 1.06, "B3LYP-D4_bonds_to_the_centre_Å": {"H₂O": [2.021, 2.022, 2.025, 2.046, 2.066, 2.074]}, "ωB97M-V_chemical_potential_less_that_with_no_outer_waters_kJ_per_mol": -102.6}]}, {"species": "HS⁻", "spin": "singlet", "most_positive_proton": {"on": "S", "ωB97M-V_charge_e": 0.054, "B3LYP-D4_bond_length_Å": 1.35}, "ωB97M-V_most_negative_donor's_charge_e": -1.05, "ωB97M-V_levels_eV": {"highest filled": -7.471, "lowest empty": 1.565}, "ωB97M-V_dipole_D": 0.61, "ωB97M-V_SMD_solvation_energy_kJ_per_mol": -258.4, "B3LYP-D4_zero_point_energy_kJ_per_mol": 15.7, "symmetry_number": 1, "searched": {"relaxations by the learned potential": 88, "constitutions ranked by DFT": 1, "forms that DFT began to relax": 1}, "its_clusters_with_outer_waters": [{"hydrogen_bonds_given_to_the_outer_waters": 0, "hydrogen_bonds_taken_from_them": 3, "ωB97M-V_charge_on_them_e": -0.3, "ωB97M-V_chemical_potential_less_that_with_no_outer_waters_kJ_per_mol": -22.0}, {"hydrogen_bonds_given_to_the_outer_waters": 0, "hydrogen_bonds_taken_from_them": 4, "ωB97M-V_charge_on_them_e": -0.29, "ωB97M-V_chemical_potential_less_that_with_no_outer_waters_kJ_per_mol": -28.2}, {"hydrogen_bonds_given_to_the_outer_waters": 0, "hydrogen_bonds_taken_from_them": 4, "ωB97M-V_charge_on_them_e": -0.34, "ωB97M-V_chemical_potential_less_that_with_no_outer_waters_kJ_per_mol": -20.1}]}, {"species": "[Fe(HS)(H₂O)₅]²⁺", "spin": "sextet", "spins_tried": ["sextet"], "ωB97M-V_⟨S²⟩": 8.762, "coordination_number": 6, "shape": "octahedral", "opposite_each_other": ["HS and H₂O", "H₂O and H₂O", "H₂O and H₂O"], "bonds_to_the_centre": [{"donor": "HS", "B3LYP-D4_lengths_Å": [2.297], "ωB97M-V_bond_orders": [0.86]}, {"donor": "H₂O", "B3LYP-D4_lengths_Å": [2.087, 2.092, 2.092, 2.099, 2.182], "ωB97M-V_bond_orders": [0.22, 0.21, 0.21, 0.21, 0.14]}], "ωB97M-V_charges_e": {"Fe": 1.77, "HS": -0.39, "H₂O, on average": 0.12}, "ωB97M-V_spin_on_the_centre": 4.21, "most_positive_proton": {"on": "O", "ωB97M-V_charge_e": 0.449, "B3LYP-D4_bond_length_Å": 0.973}, "ωB97M-V_levels_eV": {"highest filled": -9.745, "lowest empty": -2.314}, "ωB97M-V_dipole_D": 13.79, "ωB97M-V_SMD_solvation_energy_kJ_per_mol": -928.5, "B3LYP-D4_zero_point_energy_kJ_per_mol": 346.0, "symmetry_number": 4, "searched": {"relaxations by the learned potential": 396, "constitutions ranked by DFT": 21, "forms that DFT began to relax": 12}, "B3LYP-D4_harmonic_wavenumbers_cm⁻¹": "53 81 87 95 103 126 139 143 149 161 165 179 193 213 230 258 284 318 340 348 348 371 393 398 417 420 536 570 611 623 643 645 1566 1568 1571 1577 1585 2646 3723 3726 3732 3734 3742 3801 3802 3811 3815 3819", "B3LYP-D4_atoms_Å": "Fe 0.000 0.000 0.000; S 0.013 -2.048 -1.041; O -0.325 -0.714 1.947; O -2.041 0.388 -0.198; O 0.128 1.948 0.975; O 2.061 -0.102 0.346; O 0.374 1.167 -1.696; H -0.831 -1.530 2.098; H -2.294 1.204 -0.665; H 0.187 2.118 -1.617; H -0.689 2.271 1.389; H 2.609 0.612 -0.022; H 0.064 0.890 -2.574; H 2.346 -0.223 1.269; H -2.574 0.357 0.615; H -0.631 -0.070 2.609; H 0.823 2.045 1.647; H -1.312 -2.095 -1.305", "its_clusters_with_outer_waters": [{"hydrogen_bonds_given_to_the_outer_waters": 10, "hydrogen_bonds_taken_from_them": 1, "ωB97M-V_charge_on_them_e": 0.77, "B3LYP-D4_bonds_to_the_centre_Å": {"HS": [2.33], "H₂O": [2.035, 2.047, 2.083, 2.098, 2.241]}, "ωB97M-V_chemical_potential_less_that_with_no_outer_waters_kJ_per_mol": -50.0}], "the_first_cluster's_B3LYP-D4_atoms_Å": "Fe 0.000 0.000 0.000; S -0.410 -2.221 -0.572; O -0.436 -0.231 2.024; O -1.874 0.707 -0.361; O 0.394 2.126 0.589; O 1.978 -0.382 0.363; O 0.548 0.609 -1.931; H -1.179 -0.872 2.218; H -2.097 1.269 -1.146; H 0.559 1.590 -2.023; H -0.142 2.361 1.383; H 2.618 -0.087 -0.350; H -0.042 0.286 -2.657; H 2.343 -0.019 1.220; H -2.693 0.513 0.181; H -0.686 0.618 2.469; H 1.320 2.413 0.789; H -1.707 -2.058 -0.903; O 0.195 3.366 -1.862; H 0.115 3.140 -0.908; H -0.691 3.168 -2.235; O 3.003 3.115 -1.797; H 2.064 3.287 -2.024; H 3.528 3.734 -2.327; O -3.840 2.446 2.796; H -4.282 2.388 3.659; H -4.183 3.260 2.393; O -2.572 -1.754 2.495; H -3.185 -1.141 2.016; H -2.576 -2.575 1.979; O 3.092 0.772 2.491; H 2.491 0.886 3.243; H 3.123 1.651 2.050; O -3.946 0.200 1.180; H -4.029 0.990 1.763; H -4.827 0.060 0.756; O -1.195 -0.041 -3.918; H -0.849 -0.051 -4.824; H -1.699 -0.866 -3.825; O -2.230 2.170 -2.608; H -1.998 1.454 -3.242; H -3.095 2.508 -2.884; O -1.098 2.254 2.875; H -0.754 2.643 3.694; H -2.077 2.386 2.892; O 3.751 0.475 -1.432; H 3.495 1.399 -1.661; H 3.712 -0.014 -2.267; O -6.391 -0.216 0.006; H -6.416 0.043 -0.929; H -6.650 -1.152 0.004; O 2.941 3.062 0.945; H 3.096 3.163 -0.026; H 2.964 3.958 1.314"}], "run_times": ["a search by a learned potential (OrbMol-v2, with a cheap continuum), with single points by B3LYP-D4 in C-PCM water in PySCF, 4 runs (2 to 22 atoms): 18 to 229 s each on 8 vCPUs (AMD EPYC, Intel Xeon).", "relaxation of the likeliest forms by B3LYP-D4 in C-PCM water, in PySCF, 3 runs (18 to 22 atoms): 554 to 672 s each on 8 vCPUs (AMD EPYC, Intel Xeon).", "a search by a learned potential (OrbMol-v2, with a cheap continuum), with single points and forces by B3LYP-D4 in C-PCM water in PySCF, 2 runs (21 to 22 atoms): 166 to 254 s each on 8 vCPUs (AMD EPYC).", "relaxation of the likeliest forms by B3LYP-D4 in C-PCM water, in PySCF, 2 runs (2 to 3 atoms): 17 to 21 s each on 4 vCPUs (AMD EPYC).", "vibrations by B3LYP-D4 in C-PCM water, in PySCF, 2 runs (2 to 3 atoms): 5 to 6 s each on 4 vCPUs (AMD EPYC, Intel Xeon).", "def2-TZVPD single points in PySCF, in four functionals in SMD water, and in ωB97M-V also in C-PCM and a vacuum, 8 runs (2 to 22 atoms): 10 to 854 s each on 4 vCPUs (AMD EPYC).", "vibrations by B3LYP-D4 in C-PCM water, in PySCF, 2 runs (18 to 19 atoms): 302 to 325 s each on 16 vCPUs (AMD EPYC).", "a search of outer waters by a learned potential (OrbMol-v2, with a cheap continuum), 7 runs (38 to 55 atoms): 483 to 1,110 s each on 32 vCPUs (AMD EPYC, Intel Xeon).", "relaxation with outer waters by B3LYP-D4 in C-PCM water, in PySCF, 7 runs (38 to 55 atoms): 238 to 1,444 s each on 16 vCPUs (AMD EPYC, Intel Xeon).", "vibrations with outer waters by B3LYP-D4 in C-PCM water, in PySCF, 15 runs (38 to 55 atoms): 529 to 2,967 s each on 32 vCPUs (AMD EPYC, Intel Xeon).", "def2-TZVPD single points in PySCF, in three functionals in SMD water, 4 runs (54 to 55 atoms): 1,292 to 2,127 s each on 16 vCPUs (AMD EPYC, Intel Xeon).", "def2-TZVPD single points in PySCF, in three functionals in SMD water, 3 runs (38 atoms): 449 to 852 s each on 8 vCPUs (AMD EPYC).", "a search by a learned potential (OrbMol-v2, with a cheap continuum and a closed-shell stand-in for the centre), with single points and forces by B3LYP-D4 in C-PCM water in PySCF (18 atoms): 228 s on 8 vCPUs (AMD EPYC)."]}